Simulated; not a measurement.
{"formula": "C24H20N4O4", "space_group": "P-1", "property": "electric field gradients and quadrupole couplings", "method": {"name": "r²SCAN+rVV10", "program": "dft", "known_error": "In our tests on 74 crystals, 83 quadrupole couplings of various elements lay typically 10% from the measured ones, and within 25% four times in five, though small ones can be far off."}, "notes": ["The gradients are for atoms at rest. Vzz is the tensor's principal value of largest size. A coupling is the size of eQVzz/h, for the isotope's tabulated quadrupole moment Q (Stone, IAEA, INDC(NDS)-0833, 2021). A site's number counts its element's sites in the structure's order.", "Our tests had no ²H, and no ¹⁴N in a molecule. Where water or a CH₃, NH₃ or NH₄ group turns, a measured coupling is an average, and can be far smaller.", "The remaining notes are on the crystal's structure and ground state.", "In a crystal of molecules, the gap in r²SCAN+rVV10 was typically 35 to 45% narrower than by G₀W₀ in our tests."], "caution": "Some of these results are doubtful; see the notes after them.", "structure": {"cell": {"a": 7.468, "b": 8.823, "c": 8.931, "alpha": 61.06, "beta": 73.02, "gamma": 69.14}, "sites": [["C", "2i", 0.0242, 0.0131, 0.3345], ["C", "2i", 0.0308, 0.1327, 0.5241], ["C", "2i", 0.0558, 0.1468, 0.357], ["C", "2i", 0.1179, 0.3029, 0.2028], ["C", "2i", 0.2491, 0.8063, 0.0433], ["C", "2i", 0.3233, 0.4682, 0.596], ["C", "2i", 0.3255, 0.9509, 0.9384], ["C", "2i", 0.3573, 0.6885, 0.8342], ["C", "2i", 0.3919, 0.4382, 0.4481], ["C", "2i", 0.4258, 0.9601, 0.776], ["C", "2i", 0.4295, 0.5317, 0.6486], ["C", "2i", 0.4423, 0.8324, 0.7229], ["H", "2i", 0.0404, 0.029, 0.2036], ["H", "2i", 0.056, 0.2371, 0.5406], ["H", "2i", 0.1731, 0.7816, 0.1731], ["H", "2i", 0.1826, 0.449, 0.6688], ["H", "2i", 0.2022, 0.5692, 0.0857], ["H", "2i", 0.2683, 0.4697, 0.8943], ["H", "2i", 0.308, 0.0526, 0.9803], ["H", "2i", 0.3015, 0.3999, 0.4038], ["H", "2i", 0.4919, 0.0705, 0.6902], ["H", "2i", 0.5187, 0.8417, 0.5972], ["O", "2i", 0.128, 0.4254, 0.2342], ["O", "2i", 0.1572, 0.3029, 0.0566], ["N", "2i", 0.2661, 0.6814, 0.9917], ["N", "2i", 0.352, 0.5564, 0.8011]], "relaxed_in": "r²SCAN+rVV10", "starting_structure": "a measured one from the Crystallography Open Database"}, "values": {"sites": {"C1": {"Vzz_1e21_V_per_m2": 3.18, "asymmetry": 0.08}, "C2": {"Vzz_1e21_V_per_m2": 3.17, "asymmetry": 0.11}, "C3": {"Vzz_1e21_V_per_m2": 2.84, "asymmetry": 0.29}, "C4": {"Vzz_1e21_V_per_m2": 3.62, "asymmetry": 0.3}, "C5": {"Vzz_1e21_V_per_m2": -3.1, "asymmetry": 0.82}, "C6": {"Vzz_1e21_V_per_m2": 2.74, "asymmetry": 0.19}, "C7": {"Vzz_1e21_V_per_m2": 2.35, "asymmetry": 0.22}, "C8": {"Vzz_1e21_V_per_m2": -2.29, "asymmetry": 0.7}, "C9": {"Vzz_1e21_V_per_m2": 2.64, "asymmetry": 0.25}, "C10": {"Vzz_1e21_V_per_m2": 3.96, "asymmetry": 0.03}, "C11": {"Vzz_1e21_V_per_m2": -2.87, "asymmetry": 0.12}, "C12": {"Vzz_1e21_V_per_m2": 1.84, "asymmetry": 0.65}, "H1": {"Vzz_1e21_V_per_m2": 2.89, "asymmetry": 0.03, "isotope": "2H", "quadrupole_coupling_size_MHz": 0.2, "highest_NQR_line_MHz": 0.151}, "H2": {"Vzz_1e21_V_per_m2": 2.89, "asymmetry": 0.04, "isotope": "2H", "quadrupole_coupling_size_MHz": 0.2, "highest_NQR_line_MHz": 0.152}, "H3": {"Vzz_1e21_V_per_m2": 2.83, "asymmetry": 0.08, "isotope": "2H", "quadrupole_coupling_size_MHz": 0.196, "highest_NQR_line_MHz": 0.151}, "H4": {"Vzz_1e21_V_per_m2": 2.74, "asymmetry": 0.09, "isotope": "2H", "quadrupole_coupling_size_MHz": 0.19, "highest_NQR_line_MHz": 0.146}, "H5": {"Vzz_1e21_V_per_m2": 1.06, "asymmetry": 0.45, "isotope": "2H", "quadrupole_coupling_size_MHz": 0.073, "highest_NQR_line_MHz": 0.063}, "H6": {"Vzz_1e21_V_per_m2": 2.28, "asymmetry": 0.3, "isotope": "2H", "quadrupole_coupling_size_MHz": 0.157, "highest_NQR_line_MHz": 0.13}, "H7": {"Vzz_1e21_V_per_m2": 2.74, "asymmetry": 0.08, "isotope": "2H", "quadrupole_coupling_size_MHz": 0.19, "highest_NQR_line_MHz": 0.146}, "H8": {"Vzz_1e21_V_per_m2": 2.7, "asymmetry": 0.07, "isotope": "2H", "quadrupole_coupling_size_MHz": 0.186, "highest_NQR_line_MHz": 0.143}, "H9": {"Vzz_1e21_V_per_m2": 2.81, "asymmetry": 0.05, "isotope": "2H", "quadrupole_coupling_size_MHz": 0.194, "highest_NQR_line_MHz": 0.148}, "H10": {"Vzz_1e21_V_per_m2": 2.95, "asymmetry": 0.08, "isotope": "2H", "quadrupole_coupling_size_MHz": 0.204, "highest_NQR_line_MHz": 0.157}, "O1": {"Vzz_1e21_V_per_m2": -11.0, "asymmetry": 0.83, "isotope": "17O", "quadrupole_coupling_size_MHz": 6.81, "highest_NQR_line_MHz": 1.85}, "O2": {"Vzz_1e21_V_per_m2": -12.8, "asymmetry": 0.46, "isotope": "17O", "quadrupole_coupling_size_MHz": 7.9, "highest_NQR_line_MHz": 2.28}, "N1": {"Vzz_1e21_V_per_m2": 3.88, "asymmetry": 0.17, "Vzz_axis": "at 84° to the line to its nearest atom, an H", "isotope": "14N", "quadrupole_coupling_size_MHz": 1.92, "highest_NQR_line_MHz": 1.52}, "N2": {"Vzz_1e21_V_per_m2": -7.54, "asymmetry": 0.55, "Vzz_axis": "at 87° to the line to its nearest atom, an H", "isotope": "14N", "quadrupole_coupling_size_MHz": 3.73, "highest_NQR_line_MHz": 3.31}}}, "ground_state": {"method": "r²SCAN+rVV10", "program": "dft", "energy_above_hull_meV_per_atom": 182, "magnetic_order": "none"}, "notes_on_the_results": {"notes": ["By Löwdin's projections, N1's p orbital along the axis of Vzz holds 1.17 electrons, and the two across it 1.39 each on average; N2's p orbital along the axis of Vzz holds 1.59 electrons, and the two across it 1.24 each on average. These counts move charge from anions to cations, so they compare only between sites with like neighbours, and to about 0.03 electron. In our tests such counts followed large changes of a gradient, but not always those of about 10%.", "Where the asymmetry is near 1, Vzz's sign and axis say little.", "The remaining notes are on the crystal's structure and ground state.", "Its volume ends 8% smaller than in the measured structure from which it began. The calculation leaves out thermal and zero-point expansion."]}, "run_times": {"this_property": ["r²SCAN+rVV10 single point with electric field gradients (52 atoms, 80 k-points): 21 s on 16 vCPUs (AMD EPYC).", "r²SCAN+rVV10 single point (52 atoms, 80 k-points): 36 s on 16 vCPUs (AMD EPYC).", "Together these used 15 vCPU-minutes."]}}